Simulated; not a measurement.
{"formula": "Ba2HI2Cl", "space_group": "P-4m2", "property": "effective masses", "method": {"name": "r²SCAN+rVV10 without spin–orbit coupling or phonons, as the bare bands' conductivity masses, averaged over each edge's carriers at 300 K", "program": "The DFT code and BoltzTraP2 26.3.1", "known_error": "In our tests against HSE06 with spin–orbit coupling, r²SCAN's mean masses were 8% off for the electrons of 12 semiconductors and 13% off for the holes of nine, which were mostly too light."}, "notes": ["A carrier's mass is the harmonic mean over directions.", "The distance to the next band is the least at one k-point, among the states within 0.1 eV of the edge.", "Spin–orbit coupling on its heavy atoms can change the masses markedly.", "The remaining notes are on the crystal's structure and ground state.", "The gap of a halide in r²SCAN+rVV10 is typically 25 to 35% too narrow, by our tests."], "structure": {"cell": {"a": 4.833, "c": 8.392}, "sites": [["Ba", "2g", 0, 0.5, 0.2082], ["H", "1a", 0, 0, 0], ["I", "2g", 0, 0.5, 0.643], ["Cl", "1b", 0.5, 0.5, 0]], "relaxed_in": "r²SCAN+rVV10", "starting_structure": "a calculated one from the Open Quantum Materials Database"}, "values": {"electron_mass_mₑ": 0.53, "electron_masses_by_direction_mₑ": {"in the ab plane": 0.41, "along c": 1.2}, "electron_density_of_states_mass_mₑ": 0.55, "effective_density_of_conduction_states_at_300_K_per_cm3": 1e+19, "conduction_bottom_at": "Z", "distance_to_the_next_conduction_band_eV": 0.53, "hole_mass_mₑ": 2.7, "hole_masses_by_direction_mₑ": {"in the ab plane": 3.1, "along c": 2.2}, "hole_density_of_states_mass_mₑ": 5.8, "effective_density_of_valence_states_at_300_K_per_cm3": 3.5e+20, "valence_top_at": "Z", "distance_to_the_next_valence_band_eV": 0.81}, "ground_state": {"method": "r²SCAN+rVV10", "program": "dft", "energy_above_hull_meV_per_atom": 59, "magnetic_order": "none"}, "run_times": {"this_property": ["r²SCAN+rVV10 single point with band energies, 2 runs (6 atoms, 75 k-points): 11 s (bands at 19 k-points) and 14 s (bands at 40 k-points) on 4 vCPUs (Intel Xeon).", "r²SCAN+rVV10 single point with band energies, 4 runs (6 atoms, 75 k-points): from 6 s (bands at 174 k-points) to 27 s (bands at 320 k-points) on 16 vCPUs (Intel Xeon), summing to 50 s.", "BoltzTraP2, band interpolation and Boltzmann transport (6 atoms, 3 bands, 405 irreducible k-points): 13 s on 4 vCPUs (AMD EPYC).", "Together these used 16 vCPU-minutes."]}}